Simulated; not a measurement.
{"subject": "Diffusion of Cl in place of N, with one N vacancy, along the Σ5 (310)[001] symmetric tilt boundary of TiN (rock salt)", "series": ["Vacancies, alone or with a guest, diffusing along the Σ5 (310)[001] symmetric tilt boundary of TiN (rock salt), in which the moving element changes", "Diffusion of Cl in place of N, with one N vacancy, along grain boundaries of TiN (rock salt), in which the boundary changes"], "method": "Plane-wave PAW r²SCAN, at a cutoff of 510 eV, with no spin–orbit coupling, zero-point energy, tunnelling or entropy. The periodic cell has 152 sites and one defect, 7.9 Å from its images. Its size is fixed, as are the atoms at its second boundary, 13.4 Å away. The perfect crystal's cell has 128 sites, and meshes that are about as dense. A learned potential proposed the defect's forms and the hops between them, some of several atoms at once, within about 4.5 Å of the boundary. An optimiser of ours then relaxed on r²SCAN's forces the forms that might be lowest, and the forms and saddles of the lowest routes, aiming at 0.03 eV/Å, on 6 k-points and with a Gaussian smearing of 0.25 eV. Those runs had no spin. It passed by those of the host's hops that the potential, corrected by the case's DFT results, put about 0.3 eV or more under their route's top. Hops in which atoms pass from site to site in a ring round the cell were left out. Each relaxed hop was traced from end to end, in steps that move no atom by more than about 1 Å, so a short one may have no points but its ends and its top. No frequencies were calculated. Each energy is a single point on 36 k-points, with a search for lower electronic states, extrapolated from a smearing of 0.15 eV. There the program solves a few k-points and interpolates to the rest, and the search's trials take a coarser mesh. The other methods are such single points on r²SCAN's deciding structures, on 36 k-points, scaled to their own volume of TiN: PBEsol (480 eV, lengths × 0.9931) and RPBE (480 eV, lengths × 1.01). Lengths, charges and moments are r²SCAN's. A route is a chain of hops that carries Cl on without end, at least partly along the named direction, and its migration barrier is its highest point over that defect's lowest form. A guest and its vacancy or extra atom travel together, within about half the cell's width, so routes on which they part are left out. Of the host's atoms only N was sent from site to site, so forms and routes with antisites weren't sought, though any that turned up count. They could raise or lower the barrier. Each migration barrier counts from the lowest state in its own cell, so where the boundary binds the mover it can have a higher one than the crystal and still carry more.", "known_errors": "In random cases without a gap, a second search, twice as hard and on another potential, changed the easiest direction's value by 0.03 eV on average (2% of the mean value), and by over 0.1 eV in 4 of 32, and the other direction's by 0.02 eV on average (1% of the mean value), and by over 0.1 eV in 3 of 32. In tests, mostly of metals' grain boundaries, a new search in a cell of about twice the area changed the easiest direction's value by 0.15 eV on average (8% of the mean value), and by over 0.1 eV in 7 of 12, and the other direction's by 0.13 eV on average (6% of the mean value), and by over 0.1 eV in 3 of 11. One ordered boundary or interface at 0 K isn't a real one, which is more disordered and has many routes.", "lab_check": "Too few measurements could be compared to pass or fail our migration barriers in conducting compounds. The mean error of r²SCAN was 1.56 eV for 3 loosely measured activation energies of guests in films of TiN (205% of their size, with all of ours too high). Such measurements disagree widely, and a film may have open gaps between its grains.", "clean_boundary": {"method": "r²SCAN", "crystal": "rock salt", "sigma": 5, "disorientation_deg": 36.87, "energy_J_m2": 1.994, "excess_volume_A": 0.64, "work_of_separation_J_m2": 2.0, "roomiest_hole_radius_A": 2.1, "roomiest_hole_radius_in_the_bulk_A": 1.83, "repeat_in_coincidence_cells": 1, "found_by": "A search of 609 trials on interatomic potentials, ranked by the learned PET-MAD, varied the grains' slide, the boundary's number of atoms and its repeat, at the crystal's composition. r²SCAN relaxed the lowest candidates, and this is the lowest of those that ended soundly, or the simplest that ties with it. Another form lies within 3% of its energy."}, "in_the_perfect_crystal": [{"defect": "Cl in place of N, with one N vacancy", "searched": {"PET-MAD": {"starts": 20, "forms": 7, "paths": 16}, "r²SCAN": {"forms": 6, "paths": 2, "further_tops_looked_at": 1}}, "forms": [{"form": "A", "Cl": {"neighbours_A": {"Ti": [2.37, 2.37, 2.37, 2.37, 2.37, 2.38]}, "next_atom_beyond_those_A": 2.98, "Voronoi_volume_A3": 12.5, "from_the_nearest_N_site_A": 0.0}, "emptiest_N_site_before_it_was_emptied": {"neighbours_A": {"Ti": [2.12, 2.12, 2.12, 2.12, 2.12, 2.12]}, "next_atom_beyond_those_A": 2.99, "Voronoi_volume_A3": 9.5}, "nearest_atom_to_that_site_now_A": 2.18, "Cl_to_that_A": 5.19, "over_the_lowest_form_eV": {"r²SCAN": 0.0}}, {"form": "B", "Cl": {"neighbours_A": {"Ti": [2.37, 2.37, 2.37, 2.37, 2.37, 2.37]}, "next_atom_beyond_those_A": 2.99, "Voronoi_volume_A3": 12.5, "from_the_nearest_N_site_A": 0.01}, "emptiest_N_site_before_it_was_emptied": {"neighbours_A": {"Ti": [2.12, 2.12, 2.12, 2.12, 2.12, 2.12]}, "next_atom_beyond_those_A": 2.99, "Voronoi_volume_A3": 9.5}, "nearest_atom_to_that_site_now_A": 2.17, "Cl_to_that_A": 6.69, "over_the_lowest_form_eV": {"r²SCAN": 0.01}}, {"form": "C", "Cl": {"neighbours_A": {"Ti": [2.33, 2.34, 2.36, 2.37, 2.38, 2.38]}, "next_atom_beyond_those_A": 2.97, "Voronoi_volume_A3": 12.5, "from_the_nearest_N_site_A": 0.02, "Bader_charge_e": -0.93}, "emptiest_N_site_before_it_was_emptied": {"neighbours_A": {"Ti": [2.12, 2.12, 2.12, 2.12, 2.12, 2.12]}, "next_atom_beyond_those_A": 2.99, "Voronoi_volume_A3": 9.5}, "nearest_atom_to_that_site_now_A": 2.17, "Cl_to_that_A": 2.97, "over_the_lowest_form_eV": {"r²SCAN": 0.07}}], "main_hops": [{"hop": 1, "between_forms": ["A", "C"], "atoms_that_move_A": [["N", 2.98]], "N_at_the_top": {"neighbours_A": {"Ti": [1.82, 1.82, 2.03]}, "next_atom_beyond_those_A": 2.28, "Voronoi_volume_A3": 10.7, "Bader_charge_e": -1.62}, "top_over_its_two_ends_eV": {"r²SCAN": [3.66, 3.59]}, "top_over_the_lowest_form_eV": {"r²SCAN": 3.66}}, {"hop": 2, "between_forms": ["C", "C"], "atoms_that_move_A": [["Cl", 2.94]], "Cl_at_the_top": {"neighbours_A": {"Ti": [2.07, 2.07]}, "next_atom_beyond_those_A": 2.37, "Voronoi_volume_A3": 12.8, "Bader_charge_e": -1.05}, "top_over_its_two_ends_eV": {"r²SCAN": [3.65, 3.65]}, "top_over_the_lowest_form_eV": {"r²SCAN": 3.72}}], "lowest_route_in_any_direction": {"hops_in_a_repeat": 7, "repeat_A": 3.0, "highest_hop": 2, "migration_barrier_eV": {"r²SCAN": 3.72, "PBEsol": 3.47, "RPBE": 3.32}}}], "at_the_boundary": [{"defect": "Cl in place of N, with one N vacancy", "searched": {"PET-MAD": {"starts": 112, "forms": 135, "paths": 1435}, "r²SCAN": {"forms": 39, "paths": 23, "further_tops_looked_at": 48}}, "forms": [{"form": "A", "Cl": {"height_A": 0.52, "neighbours_A": {"Ti": [2.38, 2.38, 2.41, 2.47, 2.59], "N": [2.74]}, "next_atom_beyond_those_A": 3.01, "Voronoi_volume_A3": 15.0, "from_the_nearest_N_site_A": 0.14, "Bader_charge_e": -0.86}, "emptiest_N_site_before_it_was_emptied": {"height_A": 2.11, "neighbours_A": {"Ti": [2.05, 2.06, 2.06, 2.12, 2.12]}, "next_atom_beyond_those_A": 2.83, "Voronoi_volume_A3": 10.8}, "nearest_atom_to_that_site_now_A": 2.0, "Cl_to_that_A": 5.03, "over_the_lowest_form_eV": {"r²SCAN": 0.0}}, {"form": "B", "Cl": {"height_A": 0.36, "neighbours_A": {"Ti": [2.38, 2.38, 2.43, 2.53, 2.56]}, "next_atom_beyond_those_A": 2.97, "Voronoi_volume_A3": 16.3, "from_the_nearest_N_site_A": 0.29, "Bader_charge_e": -0.9}, "emptiest_N_site_before_it_was_emptied": {"height_A": 2.11, "neighbours_A": {"Ti": [2.05, 2.06, 2.06, 2.12, 2.12]}, "next_atom_beyond_those_A": 2.83, "Voronoi_volume_A3": 10.8}, "nearest_atom_to_that_site_now_A": 2.05, "Cl_to_that_A": 2.54, "over_the_lowest_form_eV": {"r²SCAN": 0.04}}, {"form": "C", "Cl": {"height_A": 0.5, "neighbours_A": {"Ti": [2.39, 2.39, 2.42, 2.47, 2.59], "N": [2.72]}, "next_atom_beyond_those_A": 3.02, "Voronoi_volume_A3": 15.2, "from_the_nearest_N_site_A": 0.16, "Bader_charge_e": -0.86}, "emptiest_N_site_before_it_was_emptied": {"height_A": 3.29, "neighbours_A": {"Ti": [2.12, 2.12, 2.12, 2.14, 2.18, 2.4]}, "next_atom_beyond_those_A": 2.91, "Voronoi_volume_A3": 10.2}, "nearest_atom_to_that_site_now_A": 2.11, "Cl_to_that_A": 5.25, "over_the_lowest_form_eV": {"r²SCAN": 0.04}}, {"form": "D", "Cl": {"height_A": 0.5, "neighbours_A": {"Ti": [2.38, 2.38, 2.41, 2.46, 2.55], "N": [2.71]}, "next_atom_beyond_those_A": 3.03, "Voronoi_volume_A3": 15.1, "from_the_nearest_N_site_A": 0.16, "Bader_charge_e": -0.87}, "emptiest_N_site_before_it_was_emptied": {"height_A": 0.65, "neighbours_A": {"Ti": [2.05, 2.06, 2.12, 2.12, 2.24]}, "next_atom_beyond_those_A": 2.83, "Voronoi_volume_A3": 11.2}, "nearest_atom_to_that_site_now_A": 2.19, "Cl_to_that_A": 3.6, "over_the_lowest_form_eV": {"r²SCAN": 0.25}}, {"form": "E", "Cl": {"height_A": 0.51, "neighbours_A": {"Ti": [2.38, 2.38, 2.42, 2.45, 2.56], "N": [2.73]}, "next_atom_beyond_those_A": 3.01, "Voronoi_volume_A3": 15.0, "from_the_nearest_N_site_A": 0.15, "Bader_charge_e": -0.86}, "emptiest_N_site_before_it_was_emptied": {"height_A": 0.65, "neighbours_A": {"Ti": [2.05, 2.06, 2.12, 2.12, 2.24]}, "next_atom_beyond_those_A": 2.83, "Voronoi_volume_A3": 11.2}, "nearest_atom_to_that_site_now_A": 2.12, "Cl_to_that_A": 3.49, "over_the_lowest_form_eV": {"r²SCAN": 0.3}}, {"form": "F", "Cl": {"height_A": 1.79, "neighbours_A": {"Ti": [2.32, 2.4, 2.41, 2.57, 2.86], "N": [2.62, 2.88]}, "next_atom_beyond_those_A": 2.95, "Voronoi_volume_A3": 15.4, "from_the_nearest_N_site_A": 0.45, "Bader_charge_e": -0.87}, "emptiest_N_site_before_it_was_emptied": {"height_A": 1.18, "neighbours_A": {"Ti": [2.08, 2.09, 2.12, 2.12, 2.25, 2.29]}, "next_atom_beyond_those_A": 2.99, "Voronoi_volume_A3": 10.3}, "nearest_atom_to_that_site_now_A": 2.12, "Cl_to_that_A": 2.67, "host_atoms_well_off_their_sites": 1, "over_the_lowest_form_eV": {"r²SCAN": 0.89}}, {"form": "G", "Cl": {"height_A": 1.06, "neighbours_A": {"Ti": [2.35, 2.45, 2.47, 2.53, 2.54, 2.54]}, "next_atom_beyond_those_A": 2.98, "Voronoi_volume_A3": 15.1, "from_the_nearest_N_site_A": 0.31, "Bader_charge_e": -1.05}, "emptiest_N_site_before_it_was_emptied": {"height_A": 2.11, "neighbours_A": {"Ti": [2.05, 2.06, 2.06, 2.12, 2.12]}, "next_atom_beyond_those_A": 2.83, "Voronoi_volume_A3": 10.8}, "nearest_atom_to_that_site_now_A": 2.1, "Cl_to_that_A": 2.91, "host_atoms_well_off_their_sites": 1, "over_the_lowest_form_eV": {"r²SCAN": 0.96}}, {"form": "H", "Cl": {"height_A": 0.93, "neighbours_A": {"Ti": [2.41, 2.42, 2.44, 2.55, 2.56, 2.61]}, "next_atom_beyond_those_A": 2.97, "Voronoi_volume_A3": 14.9, "from_the_nearest_N_site_A": 0.3, "Bader_charge_e": -0.98}, "emptiest_N_site_before_it_was_emptied": {"height_A": 2.11, "neighbours_A": {"Ti": [2.05, 2.06, 2.06, 2.12, 2.12]}, "next_atom_beyond_those_A": 2.83, "Voronoi_volume_A3": 10.8}, "nearest_atom_to_that_site_now_A": 2.1, "Cl_to_that_A": 3.16, "host_atoms_well_off_their_sites": 1, "over_the_lowest_form_eV": {"r²SCAN": 1.21}}, {"form": "I", "Cl": {"height_A": 0.85, "neighbours_A": {"Ti": [2.37, 2.41, 2.5, 2.53, 2.59, 2.67]}, "next_atom_beyond_those_A": 3.03, "Voronoi_volume_A3": 15.3, "from_the_nearest_N_site_A": 0.41, "Bader_charge_e": -1.0}, "emptiest_N_site_before_it_was_emptied": {"height_A": 0.65, "neighbours_A": {"Ti": [2.05, 2.06, 2.12, 2.12, 2.24]}, "next_atom_beyond_those_A": 2.83, "Voronoi_volume_A3": 11.2}, "nearest_atom_to_that_site_now_A": 2.22, "Cl_to_that_A": 2.76, "host_atoms_well_off_their_sites": 1, "over_the_lowest_form_eV": {"r²SCAN": 1.4}}], "main_hops": [{"hop": 1, "between_forms": ["G", "F"], "atoms_that_move_A": [["Cl", 2.56]], "Cl_at_the_top": {"height_A": 1.53, "neighbours_A": {"Ti": [2.23, 2.33]}, "next_atom_beyond_those_A": 2.6, "Voronoi_volume_A3": 16.2, "Bader_charge_e": -0.89}, "top_over_its_two_ends_eV": {"r²SCAN": [0.94, 1.01]}, "top_over_the_lowest_form_eV": {"r²SCAN": 1.9}}, {"hop": 2, "between_forms": ["D", "E"], "atoms_that_move_A": [["Cl", 3.5]], "Cl_at_the_top": {"height_A": 0.34, "neighbours_A": {"Ti": [2.21, 2.49, 2.66, 2.67, 2.69], "N": [2.31, 2.65]}, "next_atom_beyond_those_A": 3.0, "Voronoi_volume_A3": 15.4, "Bader_charge_e": -0.99}, "top_over_its_two_ends_eV": {"r²SCAN": [2.73, 2.68]}, "top_over_the_lowest_form_eV": {"r²SCAN": 2.98}}, {"hop": 3, "between_forms": ["I", "one that isn't listed"], "atoms_that_move_A": [["N", 3.0], ["N", 1.26]], "N_at_the_top": {"height_A": 0.35, "neighbours_A": {"Ti": [1.87, 1.92]}, "next_atom_beyond_those_A": 2.44, "Voronoi_volume_A3": 13.1, "Bader_charge_e": -1.61, "moment_muB": 0.01}, "top_over_the_lowest_form_eV": {"r²SCAN": 3.88}}, {"hop": 4, "between_forms": ["I", "H"], "atoms_that_move_A": [["N", 3.01]], "N_at_the_top": {"height_A": 1.27, "neighbours_A": {"Ti": [1.9, 2.0]}, "next_atom_beyond_those_A": 2.24, "Voronoi_volume_A3": 11.9, "Bader_charge_e": -1.7}, "top_over_its_two_ends_eV": {"r²SCAN": [2.53, 2.72]}, "top_over_the_lowest_form_eV": {"r²SCAN": 3.93}}], "lowest_route_along_[001]": {"hops_in_a_repeat": 10, "repeat_A": {"[001]": 4.23, "[1-30]": 0.0}, "highest_hop": 4, "migration_barrier_eV": {"r²SCAN": 3.93, "PBEsol": 3.87, "RPBE": 3.61}}, "lowest_route_along_[1-30]": {"hops_in_a_repeat": 14, "repeat_A": {"[001]": 0.0, "[1-30]": 6.69}, "highest_hop": 2, "migration_barrier_eV": {"r²SCAN": 2.98, "PBEsol": 2.52, "RPBE": 2.55}}}], "result": {"in the perfect crystal": {"migration_barrier_eV": {"r²SCAN": 3.72, "PBEsol": 3.47, "RPBE": 3.32}}, "along [001]": {"migration_barrier_eV": {"r²SCAN": 3.93, "PBEsol": 3.87, "RPBE": 3.61}}, "along [1-30]": {"migration_barrier_eV": {"r²SCAN": 2.98, "PBEsol": 2.52, "RPBE": 2.55}}, "segregation_energy_eV_negative_if_bound": {"r²SCAN": -3.12, "PBEsol": -3.06, "RPBE": -2.9}, "easiest_top_over_the_lowest_state_in_the_perfect_crystal_eV": {"r²SCAN": -0.14, "PBEsol": -0.54, "RPBE": -0.35}, "easiest_direction_less_the_perfect_crystal_eV": {"r²SCAN": -0.74, "PBEsol": -0.95, "RPBE": -0.77}, "agreement": "The methods agree on the sign. In r²SCAN, PBEsol and RPBE the migration barrier is lower along the boundary. They span 0.21 eV, or 22% of the largest.", "with_the_segregation_energy_counted": {"about": "That difference plus the segregation energy is the change in the activation energy of the flux that this defect carries, while it's dilute and in equilibrium with the perfect crystal. A strongly bound one soon fills its sites, and then gains less. Another defect may carry more.", "easiest_direction_less_the_perfect_crystal_eV": {"r²SCAN": -3.86, "PBEsol": -4.01, "RPBE": -3.67}, "agreement": "The methods agree on the sign. In r²SCAN, PBEsol and RPBE that flux has a lower activation energy along the boundary. They span 0.34 eV, or 8% of the largest."}, "log10_rates": {"about": "The common logarithm of (kT/h) exp(−E/kT), per second, with that migration barrier as E. The prefactor is assumed, and entropies and correlation are left out, so it may be off by a few powers of ten. It's for a defect that is already there.", "at_100_C": {"easiest direction": {"r²SCAN": -27.4, "PBEsol": -21.1, "RPBE": -21.5, "spread": 6.3}, "perfect crystal": {"r²SCAN": -37.4, "PBEsol": -34.0, "RPBE": -31.9, "spread": 5.5}}, "at_400_C": {"easiest direction": {"r²SCAN": -9.2, "PBEsol": -5.7, "RPBE": -5.9, "spread": 3.5}, "perfect crystal": {"r²SCAN": -14.7, "PBEsol": -12.8, "RPBE": -11.7, "spread": 3.0}}}}, "structures": {"of": "Cl in place of N, with one N vacancy, at the boundary, relaxed in r²SCAN", "cell_A": [[4.2322, 6.6917, 0.0], [-4.2322, 6.6917, 0.0], [0.0, 0.0, 26.7021]], "boundary_at_z_A": 13.35, "symbols": "Ti Ti Ti Ti Ti Ti Ti Ti N N N N N N N N Ti Ti Ti Ti Ti Ti Ti Ti Ti Ti Ti Ti Ti Ti Ti Ti Ti Ti Ti Ti Ti Ti Ti Ti Ti Ti Ti Ti Ti Ti Ti Ti Ti Ti Ti Ti Ti Ti Ti Ti Ti Ti Ti Ti Ti Ti Ti Ti Ti Ti Ti Ti Ti Ti Ti Ti Ti Ti Ti Ti Ti Ti Ti Ti Ti Ti Ti Ti N N N N N N N N N N N N N N N N N N N N N N N N N N N N N N N N N N N N N N N N N N N N N N N N N N N N N N N N N N N N N N N N N N Cl", "lowest_form_A": [[0.0, 6.26, 0.69], [2.12, 4.11, 1.06], [2.12, 0.76, 25.64], [0.0, 2.92, 26.01], [0.0, 12.96, 0.69], [2.12, 10.8, 1.06], [2.12, 7.46, 25.64], [0.0, 9.61, 26.01], [2.12, 6.31, 0.65], [0.0, 4.24, 1.18], [0.0, 0.9, 25.52], [2.12, 2.97, 26.06], [2.12, 13.0, 0.65], [0.0, 10.93, 1.18], [0.0, 7.59, 25.52], [2.12, 9.66, 26.06], [-0.0, 2.4, 2.15], [2.12, 0.36, 2.56], [0.0, 5.04, 3.29], [2.12, 3.07, 4.04], [0.0, 1.0, 4.63], [2.12, 5.75, 5.35], [0.0, 3.72, 5.97], [2.12, 1.73, 6.68], [-0.01, 6.42, 7.35], [2.12, 4.42, 7.97], [-0.02, 2.45, 8.68], [2.12, 0.35, 9.27], [0.01, 5.09, 10.07], [2.12, 3.02, 10.51], [0.04, 1.07, 11.17], [2.12, 6.18, 12.2], [-0.25, 3.92, 12.71], [0.03, 0.28, 14.07], [2.12, 2.22, 14.83], [0.16, 4.22, 15.53], [2.12, 6.28, 15.97], [-0.05, 1.59, 16.66], [2.12, 3.61, 17.5], [-0.02, 5.65, 18.01], [2.12, 0.92, 18.69], [0.0, 2.96, 19.37], [2.12, 4.97, 20.06], [-0.0, 0.28, 20.74], [2.12, 2.32, 21.38], [-0.0, 4.27, 22.07], [2.12, 6.34, 22.66], [-0.0, 1.65, 23.42], [2.12, 3.67, 24.13], [0.0, 5.72, 24.56], [0.0, 9.09, 2.15], [2.12, 7.05, 2.57], [-0.0, 11.74, 3.29], [2.12, 9.76, 4.05], [-0.0, 7.69, 4.63], [2.12, 12.43, 5.34], [0.0, 10.41, 5.97], [2.12, 8.42, 6.67], [0.01, 13.11, 7.35], [2.12, 11.1, 7.98], [0.02, 9.14, 8.68], [2.12, 7.06, 9.28], [-0.01, 11.78, 10.07], [2.12, 9.77, 10.68], [-0.03, 7.76, 11.17], [2.12, 12.72, 12.22], [0.25, 10.61, 12.71], [-0.03, 6.97, 14.07], [2.12, 9.03, 14.56], [-0.16, 10.91, 15.53], [2.12, 12.96, 16.0], [0.05, 8.28, 16.66], [2.12, 10.3, 17.44], [0.02, 12.34, 18.01], [2.12, 7.63, 18.71], [-0.0, 9.66, 19.37], [2.12, 11.65, 20.04], [0.0, 6.97, 20.74], [2.12, 9.0, 21.37], [0.0, 10.97, 22.07], [2.12, 13.04, 22.67], [0.0, 8.34, 23.42], [2.12, 10.36, 24.13], [0.0, 12.41, 24.56], [2.12, 2.37, 2.11], [0.0, 0.35, 2.58], [2.12, 5.04, 3.28], [0.0, 3.04, 4.01], [2.12, 1.03, 4.65], [-0.0, 5.72, 5.32], [2.12, 3.74, 6.01], [-0.0, 1.72, 6.66], [2.12, 6.41, 7.31], [0.0, 4.42, 8.01], [2.12, 2.4, 8.63], [0.0, 0.4, 9.31], [2.12, 5.1, 10.07], [0.0, 3.1, 10.77], [2.12, 1.1, 11.23], [0.0, 5.89, 12.14], [2.12, 0.3, 14.03], [-0.0, 2.37, 14.56], [2.12, 4.24, 15.51], [-0.0, 6.26, 15.98], [2.12, 1.56, 16.71], [0.0, 3.59, 17.4], [2.12, 5.64, 18.04], [-0.01, 0.94, 18.7], [2.12, 2.94, 19.42], [0.0, 4.97, 20.05], [2.12, 0.3, 20.69], [-0.0, 2.29, 21.4], [2.12, 4.31, 22.07], [-0.0, 6.33, 22.69], [2.12, 1.64, 23.43], [-0.0, 3.66, 24.12], [2.12, 5.68, 24.61], [2.12, 9.06, 2.11], [0.0, 7.04, 2.58], [2.12, 11.73, 3.28], [0.0, 9.74, 4.01], [2.12, 7.72, 4.65], [0.0, 12.41, 5.32], [2.12, 10.42, 6.02], [0.0, 8.41, 6.66], [2.12, 13.1, 7.3], [0.0, 11.12, 8.01], [2.12, 9.11, 8.67], [-0.0, 7.09, 9.31], [2.12, 11.8, 10.04], [-0.0, 9.8, 10.77], [2.12, 7.81, 11.24], [0.0, 12.58, 12.14], [2.12, 10.49, 12.77], [2.12, 7.02, 14.03], [0.0, 9.06, 14.56], [0.0, 12.96, 15.98], [2.12, 8.32, 16.63], [-0.0, 10.29, 17.4], [2.12, 12.31, 18.03], [0.0, 7.64, 18.7], [2.12, 9.64, 19.38], [-0.0, 11.66, 20.05], [2.12, 6.99, 20.68], [0.0, 8.98, 21.4], [2.12, 11.0, 22.06], [0.0, 13.02, 22.69], [2.12, 8.33, 23.43], [0.0, 10.35, 24.12], [2.12, 12.37, 24.61], [2.12, 3.66, 12.83]], "top_of_the_easiest_route_A": [[0.0, 6.26, 0.69], [2.12, 4.11, 1.06], [2.12, 0.76, 25.64], [0.0, 2.92, 26.01], [0.0, 12.96, 0.69], [2.12, 10.8, 1.06], [2.12, 7.46, 25.64], [0.0, 9.61, 26.01], [2.12, 6.31, 0.65], [0.0, 4.24, 1.18], [0.0, 0.9, 25.52], [2.12, 2.97, 26.06], [2.12, 13.0, 0.65], [0.0, 10.93, 1.18], [0.0, 7.59, 25.52], [2.12, 9.66, 26.06], [0.0, 2.41, 2.15], [2.12, 0.37, 2.56], [0.01, 5.06, 3.29], [2.13, 3.08, 4.03], [0.02, 1.03, 4.61], [2.13, 5.78, 5.32], [0.02, 3.75, 5.95], [2.14, 1.77, 6.65], [0.02, 6.46, 7.31], [2.14, 4.46, 7.99], [0.03, 2.51, 8.68], [2.15, 0.44, 9.23], [0.01, 5.14, 10.05], [2.15, 3.06, 10.59], [0.07, 1.13, 11.14], [2.15, 6.04, 11.74], [-0.16, 3.9, 12.68], [0.14, 0.25, 14.02], [2.08, 2.23, 14.84], [-0.02, 4.14, 15.54], [2.09, 6.16, 16.1], [-0.09, 1.52, 16.66], [2.08, 3.51, 17.56], [-0.03, 5.61, 18.03], [2.09, 0.89, 18.73], [-0.03, 2.9, 19.42], [2.1, 4.92, 20.07], [-0.02, 0.23, 20.75], [2.1, 2.27, 21.39], [-0.02, 4.24, 22.1], [2.1, 6.32, 22.68], [-0.01, 1.62, 23.43], [2.11, 3.66, 24.14], [-0.01, 5.7, 24.58], [0.01, 9.1, 2.15], [2.12, 7.07, 2.56], [0.01, 11.75, 3.29], [2.13, 9.78, 4.04], [0.02, 7.72, 4.61], [2.13, 12.47, 5.33], [0.02, 10.44, 5.95], [2.14, 8.46, 6.64], [0.03, 13.15, 7.3], [2.15, 11.15, 7.96], [0.03, 9.2, 8.68], [2.15, 7.17, 9.18], [0.06, 11.84, 10.01], [2.15, 9.79, 10.67], [0.02, 7.8, 11.16], [2.16, 12.68, 12.04], [0.18, 10.62, 12.61], [-0.18, 6.94, 14.05], [2.08, 9.2, 14.53], [-0.07, 10.84, 15.53], [2.08, 12.82, 16.02], [0.03, 8.2, 16.67], [2.08, 10.2, 17.44], [-0.02, 12.3, 18.04], [2.09, 7.58, 18.74], [-0.02, 9.59, 19.42], [2.09, 11.62, 20.07], [-0.03, 6.92, 20.75], [2.1, 8.97, 21.39], [-0.01, 10.94, 22.09], [2.1, 13.01, 22.68], [-0.01, 8.32, 23.43], [2.11, 10.35, 24.14], [-0.0, 12.39, 24.58], [2.12, 2.38, 2.1], [0.01, 0.36, 2.57], [2.13, 5.05, 3.27], [0.01, 3.07, 4.0], [2.13, 1.06, 4.64], [0.02, 5.75, 5.3], [2.14, 3.78, 6.0], [0.02, 1.77, 6.64], [2.14, 6.45, 7.27], [0.02, 4.47, 7.98], [2.15, 2.47, 8.65], [0.04, 0.46, 9.27], [2.15, 5.16, 9.96], [0.04, 3.17, 10.76], [2.15, 1.15, 11.22], [0.05, 5.91, 12.13], [2.1, 0.23, 14.01], [-0.02, 2.31, 14.48], [2.03, 4.06, 15.72], [-0.02, 6.21, 15.95], [2.08, 1.51, 16.7], [-0.05, 3.53, 17.44], [2.08, 5.58, 18.06], [-0.03, 0.9, 18.72], [2.09, 2.88, 19.47], [-0.03, 4.92, 20.07], [2.1, 0.25, 20.71], [-0.02, 2.25, 21.43], [2.1, 4.27, 22.08], [-0.01, 6.3, 22.71], [2.11, 1.61, 23.46], [-0.01, 3.64, 24.13], [2.11, 5.66, 24.62], [2.12, 9.07, 2.1], [0.01, 7.05, 2.57], [2.13, 11.75, 3.27], [0.01, 9.76, 4.0], [2.13, 7.75, 4.63], [0.02, 12.44, 5.29], [2.14, 10.47, 6.0], [0.02, 8.46, 6.64], [2.14, 13.14, 7.28], [0.03, 11.16, 7.97], [2.15, 9.17, 8.64], [0.03, 7.15, 9.28], [2.15, 11.85, 10.01], [0.02, 9.85, 10.74], [2.15, 7.87, 11.18], [0.09, 12.64, 12.0], [2.14, 10.5, 12.7], [-0.06, 8.99, 14.5], [2.08, 10.89, 15.51], [-0.04, 12.91, 15.95], [2.08, 8.24, 16.66], [-0.03, 10.22, 17.43], [2.08, 12.26, 18.05], [-0.02, 7.59, 18.72], [2.09, 9.59, 19.42], [-0.02, 11.61, 20.07], [2.1, 6.95, 20.71], [-0.02, 8.94, 21.42], [2.1, 10.97, 22.07], [-0.01, 13.0, 22.71], [2.11, 8.3, 23.45], [-0.01, 10.33, 24.13], [2.11, 12.35, 24.62], [2.48, 5.07, 13.69]]}, "run_times": ["search for forms and paths on the learned potential PET-MAD (151 atoms): 5,668 s on 16 vCPUs (AMD EPYC).", "r²SCAN relaxations of forms, paths and saddles in the DFT code, 21 runs (151 atoms): 21 to 268 s each on one H100.", "force constants on the learned potential PET-MAD, from which DFT's optimiser starts, 18 runs (151 atoms): 34 to 231 s each on 8 vCPUs (AMD EPYC, Intel Xeon).", "search for forms and paths on the learned potential PET-MAD, 22 runs (127 to 151 atoms): 3 to 2,329 s each on 8 vCPUs (AMD EPYC, Intel Xeon).", "r²SCAN single point, with a search for lower electronic states, in the DFT code, 18 runs (127 to 151 atoms): 34 to 74 s each on one H100.", "PBEsol stresses of the perfect crystal, for its lattice, in the DFT code (2 atoms): 5 s on 16 vCPUs (AMD EPYC).", "PBEsol single point, with a search for lower electronic states, in the DFT code, 8 runs (127 to 151 atoms): 20 to 34 s each on one H100.", "RPBE stresses of the perfect crystal, for its lattice, in the DFT code (2 atoms): 5 s on 16 vCPUs (AMD EPYC).", "RPBE single point, with a search for lower electronic states, in the DFT code, 8 runs (127 to 151 atoms): 21 to 27 s each on one H100.", "r²SCAN single point, with a search for lower electronic states, in the DFT code, 2 runs (128 to 152 atoms): 316 to 600 s each on 16 vCPUs (AMD EPYC).", "PBEsol single point, with a search for lower electronic states, in the DFT code, 2 runs (128 to 152 atoms): 151 to 347 s each on 16 vCPUs (AMD EPYC).", "RPBE single point, with a search for lower electronic states, in the DFT code, 2 runs (128 to 152 atoms): 141 to 306 s each on 16 vCPUs (AMD EPYC).", "r²SCAN relaxations of forms, paths and saddles in the DFT code, 8 runs (127 atoms): 300 to 1,125 s each on 8 vCPUs (AMD EPYC 9755)."]}